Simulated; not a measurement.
{"formula": "WSb2O6", "space_group": "P2_1", "property": "spontaneous polarisation and its reversal", "method": {"name": "r²SCAN, by the Berry phase along a path from a relaxed non-polar structure, at 0 K", "program": "The DFT code, with our own scripts for that structure, the path, the branch and the barrier", "known_error": "In our tests on 22 ferroelectric phases, the polarisation at 0 K was typically 28% from the one measured at finite temperature and usually too high, by half or more in all five with barriers under 5 meV per atom. At worst it was 6.6 times the measured one in SrBi₂Ta₂O₉ and 3.5 times in Sn₂P₂S₆, or 1.9 and 2.3 times other published values, which we took up only after seeing those misses. No measurement tests the barrier or the field."}, "notes": ["The polarisation is the change from the reference, a non-polar structure halfway to the reversed crystal, on the one branch that the Berry phase follows over 5 points of a path from there to the crystal, which are interpolated and not relaxed. It is the charge that this route carries, and one that moves other atoms, or turns whole molecules, can give another size or the opposite sign.", "The reference was relaxed with its symmetry held, and is given with its own axes, origin and order of sites.", "The shifts of the crystal's sites run from the reference to the crystal, and are measured from the mean of the O atoms.", "The reference is the top of the path. Another route could be easier.", "The ideal field comes from the path's steepest slope of the energy against the polarisation, with the whole crystal turning over at once. Real crystals switch at far lower fields, by moving the walls between domains, if they don't break down first.", "Of six far references that were found, DFT was given only the two that a learned potential, PET-OMat, chose after relaxing each itself. No value here is the potential's.", "References were sought only in the crystal's primitive cell. An antipolar order that needs a larger cell wasn't tried, and could lie far lower, even below the crystal.", "The values leave out spin–orbit coupling.", "The remaining notes are on the crystal's structure and ground state.", "The gap in r²SCAN is typically 20 to 30% too narrow, by our tests."], "caution": "Some of these results are doubtful; see the notes after them.", "values": {"spontaneous_polarisation_μC_per_cm2": 25.4, "switching_barrier_upper_bound_meV_per_atom": 10.9, "polar_well_depth_upper_bound_meV_per_atom": 10.9, "ideal_switching_field_upper_bound_MV_per_cm": 7.6, "its_components_along_the_axes_μC_per_cm2": {"b": 25.4}, "quanta_between_branches_μC_per_cm2": {"b": 31.1}, "shifts_along_the_polarisation_Å": {"W": 0.21, "Sb1": 0.02, "Sb2": -0.03, "O1": -0.02, "O2": 0.0, "O3": -0.01, "O4": -0.05, "O5": 0.02, "O6": 0.06}, "reference_band_gap_eV": 0.78, "reference_energy_above_the_crystal_meV_per_atom": 10.9, "reference_structure": {"space_group": "P2_1/c", "cell": {"a": 9.356, "b": 4.919, "c": 5.528, "beta": 96.36}, "sites": [["W", "2a", 0, 0, 0], ["Sb", "4e", 0.3321, 0.0482, 0.6367], ["O", "4e", 0.056, 0.7316, 0.7769], ["O", "4e", 0.187, 0.148, 0.0199], ["O", "4e", 0.4355, 0.1839, 0.3606]]}}, "structure": {"cell": {"a": 5.578, "b": 4.989, "c": 9.289, "beta": 96.79}, "sites": [["W", "2a", 0.2432, 0, 0.4904], ["Sb", "2a", 0.1155, 0.5091, 0.1679], ["Sb", "2a", 0.3862, 0.4025, 0.8311], ["O", "2a", 0.0331, 0.6838, 0.5588], ["O", "2a", 0.1108, 0.2736, 0.9338], ["O", "2a", 0.2337, 0.8064, 0.3153], ["O", "2a", 0.2699, 0.096, 0.6877], ["O", "2a", 0.3861, 0.6452, 0.0618], ["O", "2a", 0.463, 0.2372, 0.443]], "relaxed_in": "r²SCAN", "starting_structure": "a calculated one from the Materials Project"}, "ground_state": {"method": "r²SCAN", "program": "dft", "energy_above_hull_meV_per_atom": 0, "magnetic_order": "none"}, "notes_on_the_results": {"notes": ["The path has a gap at every point that was calculated.", "The search went on to far references, which take a large shear, or a shift of over 1.2 Å for some atom or 0.56 Å as a root mean square. Their paths' values are printed only for comparison, since a real crystal may well not switch by so long a route.", "A far one, in space group Cmce, lies 42.0 meV per atom above the crystal. Its unrelaxed path's barrier is 42.0 meV per atom, and it carries 25.4 μC/cm².", "A far one, in space group Pmna, lies 75.1 meV per atom above the crystal. Its unrelaxed path's barrier is 75.1 meV per atom, and it carries 25.4 μC/cm²."]}, "run_times": {"this_property": ["r²SCAN relaxation, 5 runs (18 atoms): from 9 s (36 k-points, 7 steps) to 11 s (64 k-points, 4 steps) on 16 vCPUs (Intel Xeon), summing to 47 s.", "r²SCAN relaxation, 2 runs (18 atoms, 36 k-points, 9 steps): 25 to 31 s each on 4 vCPUs (Intel Xeon).", "r²SCAN single point (18 atoms, 150 k-points): 6 s on 16 vCPUs (AMD EPYC).", "r²SCAN single point with band energies, 4 runs (18 atoms): from 9 s (100 k-points, bands at 20 k-points) to 15 s (36 k-points, bands at 62 k-points) on 16 vCPUs, summing to 49 s.", "r²SCAN single point with band energies, 3 runs (18 atoms): from 14 s (36 k-points, bands at 4 k-points) to 28 s (80 k-points, bands at 16 k-points) on 4 vCPUs (Intel Xeon), summing to 65 s.", "r²SCAN single point with Berry-phase polarisation, 24 runs (18 atoms): from 11 s (196 k-points) to 40 s (6×6×6 k-mesh) on 16 vCPUs, summing to 7.4 min.", "r²SCAN single point with Berry-phase polarisation, 2 runs (18 atoms): 40 s (168 k-points) and 44 s (6×6×6 k-mesh) on 4 vCPUs (Intel Xeon).", "The learned potential PET-OMat, screening of polarisation-switching paths (18 atoms, 6 paths): 34 s on 4 vCPUs (Intel Xeon).", "Together these used 2.7 vCPU-hours."]}}